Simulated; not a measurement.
{"formula": "CsBa2Mn2H11", "space_group": "I4/mmm", "property": "band gap", "method": {"name": "HSE06, without phonons or spin–orbit coupling", "program": "dft", "known_error": "In our tests HSE06 and r²SCAN disagreed on which magnets are half-metals, as on Co₂MnSi and Co₂FeSi, and we have no test of one spin's gap against measurement."}, "notes": ["The run keeps the crystal's symmetry, so it could miss a gap that needs orbitals or charges to order.", "HSE06 exaggerates a metal's splitting of the spins, and can make a half-metal of one that really has no such gap, or no moments.", "The remaining notes are on the crystal's structure and ground state.", "r²SCAN can give a metal moments that are too large, or that the real one lacks, and can choose the wrong order."], "caution": "The crystal's structure or ground state is in some doubt; see the notes after the results.", "values": {"band_gap_eV": 0.0, "gap_of_one_spin_eV": 4.73}, "structure": {"cell": {"a": 5.906, "c": 14.531}, "sites": [["Cs", "2a", 0, 0, 0], ["Ba", "4d", 0, 0.5, 0.25], ["Mn", "4e", 0, 0, 0.3789], ["H", "2b", 0, 0, 0.5], ["H", "4e", 0, 0, 0.2549], ["H", "16m", 0.2061, 0.2061, 0.3679]], "relaxed_in": "r²SCAN", "starting_structure": "a calculated one, made by putting other elements into a structure from the Materials Project or the Crystallography Open Database and relaxing it with the learned potential PET-OMat"}, "ground_state": {"method": "r²SCAN", "program": "dft", "energy_above_hull_meV_per_atom": 35, "band_gap_eV": 0.0, "magnetic_order": "ferromagnetic"}, "notes_on_the_results": {"notes": ["The valence and conduction bands overlap, by at least 0.18 eV.", "It is a half-metal in HSE06: the minority spin has a gap of 4.73 eV, with the Fermi level about 3.7 eV above the gap's lower edge.", "In r²SCAN it is a half-metal too.", "The remaining notes are on the crystal's structure and ground state.", "The ground state's bands, in r²SCAN, touch or overlap only slightly, and that functional can close a real gap."]}, "run_times": {"this_property": ["HSE06 single point with band energies (16 atoms, 75 k-points, bands at 11 k-points, spin-polarised): 2.4 min on 16 vCPUs (Intel Xeon).", "PBEsol+U single point, 6 runs (16 atoms, 9 k-points, spin-polarised): 7 to 9 s each on 4 vCPUs (Intel Xeon), summing to 49 s.", "PBEsol+U search for the lowest filling of the orbitals (16 atoms, 9 k-points, spin-polarised, light settings): 5 s on 4 vCPUs (Intel Xeon).", "HSE06 single point (16 atoms, 75 k-points, spin-polarised): 36 s on 16 vCPUs (Intel Xeon).", "Together these used 51 vCPU-minutes."]}}